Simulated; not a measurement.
{"formula": "Ca2Fe(BO3)2", "space_group": "C2/m", "property": "refractive index and optical absorption", "method": {"name": "r²SCAN+U by independent particles, moved to HSE06's gap, without excitons, local fields, phonons or spin–orbit coupling", "program": "dft", "known_error": "We have no test on magnets, and in our tests on 54 other crystals with direct gaps over 1.2 eV, it missed the refractive index measured below the gap by 3% on average."}, "notes": ["In a magnet one shift for all transitions is crude, and those within an ion's own shell, which colour many such crystals, are missing.", "The onsets share the error of HSE06's gap. In our tests on 44 magnetic insulators of 3d metals, HSE06 missed the measured gap, mostly an edge of absorption, by 0.7 eV on average, and was usually too wide.", "The remaining notes are on the crystal's structure and ground state.", "In our tests on oxides, the gap in r²SCAN with a U missed measured ones by 0.5 eV on average, and was about as often too wide as too narrow.", "r²SCAN+U can choose the wrong magnetic order, or give one to a crystal that really has none."], "caution": "Some of these results are doubtful; see the notes after them.", "values": {"refractive_index_at_long_wavelengths": 1.8, "electronic_permittivity": 3.24, "refractive_index_at_589_nm": 1.82, "refractive_index_at_589_nm_by_polarisation": {"at 15° from c": 1.79, "along b": 1.82, "at 12° from a": 1.86}, "birefringence_at_long_wavelengths": 0.064, "birefringence_at_589_nm": 0.068, "abbe_number": 47, "onset_of_direct_absorption_at_1_per_μm_eV": 4.83, "onset_above_band_gap_eV": 1.04, "onset_of_direct_absorption_at_10_per_μm_eV": 6.03, "direct_absorption_at_589_nm_per_μm": 0, "efficiency_of_an_ideal_solar_cell_0.5_μm_thick_by_direct_absorption_percent": 0.0}, "structure": {"cell": {"a": 8.726, "b": 5.104, "c": 5.86, "beta": 116.88}, "sites": [["Ca", "4i", 0.2019, 0, 0.6833], ["Fe", "2a", 0, 0, 0], ["B", "4i", 0.4535, 0, 0.2429], ["O", "4i", 0.2797, 0, 0.1375], ["O", "8j", 0.0474, 0.2691, 0.294]], "relaxed_in": "r²SCAN+U (U = 2.5 eV on Fe)", "starting_structure": "a guess, made by putting other elements into a known structure and scaling its cell"}, "ground_state": {"method": "r²SCAN+U", "program": "dft", "energy_above_hull_meV_per_atom": 29, "magnetic_order": "antiferromagnetic"}, "notes_on_the_results": {"notes": ["Every transition is moved up by 0.61 eV, which makes the least direct gap 3.80 eV, as in HSE06. That is also its band gap, to within 0.02 eV.", "The transition across r²SCAN+U's least direct gap is forbidden or nearly so: its Kane energy 2|p|²/m is under 0.01 eV. No transition at that point up to 3.0 eV higher has a mean Kane energy of 1 eV.", "Direct absorption that is under 1 per μm, but can still matter in a thick piece, begins at the least direct gap of 3.80 eV.", "Some polarisation reaches 1 per μm at 3.96 eV, but from 4.07 to 4.68 eV none does, and only at 5.15 eV do they all. The first polarisation lies at 30° from a and the last at 4° from b, 71° apart. In between, the strongest absorption falls back to 0.00 per μm, at 4.20 eV.", "Up to 11 eV, the mean ε₂, smoothed, has peaks of 1.1 at 6.1 eV and 4.2 at 10.0 eV.", "A weaker band lies below the main absorption, and the onset at 1 per μm may be either's.", "The remaining notes are on the crystal's structure and ground state.", "The lowest calculated mixture of competing phases rests on the fitted energy of Fe, with which that metal's compounds are usually off by 0.1 eV for each of its atoms, and seldom by over 0.3. Alloys and other metal-rich compounds of Fe are left out in r²SCAN+U, and one of them might lower the mixture."]}, "run_times": {"this_property": ["HSE06 single point with band energies (22 atoms, 24 k-points, bands at 4 k-points, spin-polarised): 48 s on 16 vCPUs (AMD EPYC).", "r²SCAN+U single point with independent-particle optics, 2 runs (22 atoms, 192 k-points, spin-polarised): 98 s (1 k-point for the optics, 62 empty bands) and 24 min (86 empty bands) on 16 vCPUs (AMD EPYC).", "Together these used 7.1 vCPU-hours."]}}